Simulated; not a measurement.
{"material": "amorphous Ge₂₆Sn₅Se₆₉", "nominal_atomic_percent": {"Ge": 26.0, "Se": 69.0, "Sn": 5.0}, "how_its_cells_were_made": "A learned potential (a NEP) cooled 6 melts of about 100 atoms (starting temperature 1200 K) at 0.7 K/ps, under 0.3 GPa, and another, PET-MAD, annealed them. VASP, in r²SCAN+rVV10 without spin, then relaxed each glass's atoms and volume at 0 K. The melts were cooled under a load, which was chosen to bring six trial glasses near their measured densities. So fast a quench leaves more disorder than a real glass has, and the composition may really crystallise or unmix.", "cells": 6, "density": {"method": "The volume that VASP's r²SCAN+rVV10 gave after the learned potential's quench.", "known_error": "It was about 4% under the measured density in 32 chalcogenide glasses and films.", "g_per_cm3": 4.33}, "thermal_conductivity": {"method": "Calculated by the harmonic theory of Allen and Feldman, in r²SCAN+rVV10 without spin, by our plane-wave PAW DFT code. That relaxed each cell's atoms again at its volume, to 0.003 eV/Å, and found its force constants by perturbation theory, at 300 eV and Γ. They were interpolated to 4×4×4 wavevectors, with the long-ranged forces of the Born charges. A mode's diffusivity sums its couplings to the others by the heat flux, and we gave that sum's delta function a Gaussian's standard deviation of 0.38 to 0.41 meV, which is four spacings of the lower half of the modes. The modes have Bose–Einstein statistics, and the structure is frozen at every temperature. Anharmonicity, the long free paths of sound waves, any electrons' heat and a film's interfaces are left out.", "known_error": "It usually reads low, and it failed its check on changes. For about 35 chalcogenide glasses and films at room temperature, it gave a median of about 0.75 of the measured value, and 0.6 to 1.15 for eight in ten. Most bulk selenides read about 0.7, as did Ge₂Sb₂Te₅, the best-measured film, while one laboratory's films and two Te-rich glasses mostly read high. It followed the changes among bulk Ge–Ga–Se glasses, but among like tellurides it did worse than assuming none. Other temperatures are unchecked, and many such glasses soften or crystallise below 600 K.", "numerical_tests": "In tests on about ten chalcogenide cells, another k-point moved the value at 300 K by up to 4%, and the recommended 500 eV by about 1% at most. Leaving out the Born charges' forces lowered it by 2 to 6%. VASP's force constants, with our own sum, gave 7% more in one cell. Twice the atoms moved GeSe₂'s by −1 ± 3%.", "cautions": ["Some of these results are doubtful; see the notes after them."], "at_300_k_w_per_m_k": 0.146, "its_standard_error_over_the_cells": 0.004, "by_cell_at_300_k_w_per_m_k": {"1": 0.151, "2": 0.156, "3": 0.136, "4": 0.155, "5": 0.137, "6": 0.144}, "thermal_diffusivity_at_300_k_mm2_per_s": 0.114, "by_temperature_w_per_m_k": {"100 K": 0.129, "150 K": 0.138, "200 K": 0.143, "250 K": 0.145, "300 K": 0.146, "400 K": 0.148, "500 K": 0.148, "600 K": 0.149}, "notes_on_the_results": {"cautions": ["In cell 1, some interpolated modes away from Γ are imaginary, and are left out."]}}, "minimum_thermal_conductivity": {"method": "Cahill and Pohl's formula, for comparison, with the speeds of sound from Voigt's averages of VASP's r²SCAN+rVV10 elastic constants. For those a learned potential proposed how the ions follow a strain.", "known_error": "It reads high. For about 35 chalcogenides, the value at 300 K was a median 1.3 times the measured one, and 1.1 to 2.1 for eight in ten. Such cells' Young's moduli average about 14% under the measured ones, so the speeds are probably a little low.", "longitudinal_and_transverse_speeds_km_per_s": [2.22, 1.22], "at_300_k_w_per_m_k": 0.26, "at_high_temperature_w_per_m_k": 0.27}, "thermodynamics": {"method": "Our harmonic sums over the same r²SCAN+rVV10 modes of our DFT code, at constant volume.", "known_error": "They weren't checked against measurements. They leave out anharmonicity, expansion, the glass transition and the configurational entropy.", "heat_capacity_j_per_g_k": {"100 K": 0.213, "150 K": 0.256, "200 K": 0.278, "250 K": 0.29, "300 K": 0.297, "400 K": 0.304, "500 K": 0.308, "600 K": 0.31}, "vibrational_entropy_at_300_k_j_per_k_and_mole_of_atoms": 40.4, "zero_point_energy_mev_per_atom": 27.9}, "vibrations": {"method": "Our sums over the same harmonic r²SCAN+rVV10 modes and Allen–Feldman diffusivities of our DFT code, with the cells pooled. A participation ratio is 1 where all atoms share a mode's energy equally.", "known_error": "They weren't checked against measurements. In four cells of various glasses, VASP's wavenumbers agreed within about 5 cm⁻¹ (root mean square). So small a cell describes the lowest band poorly, and overstates a localised mode's participation ratio.", "columns": ["per cent of the modes", "their mean diffusivity in mm²/s", "per cent of the conductivity at 300 K", "their mean participation ratio at Γ", "per cent of the infrared intensity at Γ, by the Born charges of every cell"], "by_wavenumber_per_cm": {"0 to 20": [2.5, 0.464, 10.8, 0.41, 0.1], "20 to 40": [8.1, 0.291, 21.8, 0.46, 0.6], "40 to 60": [10.1, 0.204, 19.1, 0.45, 1.1], "60 to 80": [11.0, 0.157, 15.9, 0.44, 2.0], "80 to 100": [10.4, 0.122, 11.6, 0.43, 3.0], "100 to 120": [8.0, 0.086, 6.3, 0.39, 2.6], "120 to 140": [5.1, 0.061, 2.8, 0.31, 2.0], "140 to 160": [2.6, 0.024, 0.6, 0.17, 2.3], "160 to 180": [1.7, 0.011, 0.2, 0.07, 2.3], "180 to 200": [6.0, 0.021, 1.1, 0.14, 4.0], "200 to 220": [4.7, 0.015, 0.6, 0.11, 4.7], "220 to 240": [3.7, 0.02, 0.6, 0.09, 14.7], "240 to 260": [6.0, 0.045, 2.2, 0.16, 25.1], "260 to 280": [7.5, 0.053, 3.2, 0.21, 15.6], "280 to 300": [6.6, 0.038, 2.0, 0.18, 10.0], "300 to 320": [5.1, 0.028, 1.1, 0.14, 8.1], "320 to 340": [0.9, 0.01, 0.1, 0.06, 1.5], "340 to 360": [0.1, 0.002, 0.0, 0.02, 0.2]}}, "dielectric_response": {"method": "Perturbation theory in r²SCAN+rVV10 by our DFT code, on one shifted k-point, with the ions' part from the harmonic modes at Γ. One soft mode can dominate that part in a cell, so these are medians over every cell.", "known_error": "These weren't checked against measurements, and defect levels in a quenched cell's gap can inflate them. In 99 chalcogenide cells the electronic constant was a median 6% above that of a method in VASP, and the static one 9%. In cells 1 and 3, the program warned that the k-points may be too few for this response.", "electronic_dielectric_constant": 6.66, "static_dielectric_constant": 9.98, "mean_born_charges_e": {"Ge": 2.42, "Se": -1.11, "Sn": 2.75}}, "run_times": ["r²SCAN+rVV10 relaxation, perturbation theory with a field and Allen–Feldman sums in our DFT code, 6 runs (100 atoms): 1,085 to 1,263 s each on 16 vCPUs (AMD EPYC)."]}